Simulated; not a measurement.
{"formula": "Cs2PdBr2Cl2", "space_group": "Cmmm", "property": "electric field gradients and quadrupole couplings", "method": {"name": "r²SCAN+rVV10", "program": "dft", "known_error": "In our tests on 74 crystals, 83 quadrupole couplings of various elements lay typically 10% from the measured ones, and within 25% four times in five, though small ones can be far off."}, "notes": ["The gradients are for atoms at rest. Vzz is the tensor's principal value of largest size. A coupling is the size of eQVzz/h, for the isotope's tabulated quadrupole moment Q (Stone, IAEA, INDC(NDS)-0833, 2021).", "The remaining notes are on the crystal's structure and ground state.", "In our tests on compounds of Rh, Ir, Pd, Pt or Au with oxygen or a halogen, the gap in r²SCAN+rVV10 was typically 30 to 50% narrower than HSE06's, which may itself be too wide."], "caution": "Some of these results are doubtful; see the notes after them.", "structure": {"cell": {"a": 10.084, "b": 11.137, "c": 4.718}, "sites": [["Cs", "4e", 0.25, 0.25, 0], ["Pd", "2c", 0.5, 0, 0.5], ["Br", "4h", 0.2559, 0, 0.5], ["Cl", "4j", 0, 0.2918, 0.5]], "relaxed_in": "r²SCAN+rVV10", "starting_structure": "a calculated one, made by putting other elements into a structure from the Materials Project or the Crystallography Open Database and relaxing it with the learned potential PET-OMat"}, "values": {"sites": {"Cs": {"Vzz_1e21_V_per_m2": 4.61, "asymmetry": 0.89, "isotope": "133Cs", "quadrupole_coupling_size_MHz": 0.382, "highest_NQR_line_MHz": 0.075}, "Pd": {"Vzz_1e21_V_per_m2": null}, "Br": {"Vzz_1e21_V_per_m2": 38.0, "asymmetry": 0.17, "isotope": "79Br", "quadrupole_coupling_size_MHz": 284, "highest_NQR_line_MHz": 143}, "Cl": {"Vzz_1e21_V_per_m2": 17.8, "asymmetry": 0.2, "Vzz_axis": "along b (towards a neighbouring Pd)", "isotope": "35Cl", "quadrupole_coupling_size_MHz": 35.2, "highest_NQR_line_MHz": 17.7}}}, "ground_state": {"method": "r²SCAN+rVV10", "program": "dft", "energy_above_hull_meV_per_atom": 15, "magnetic_order": "none"}, "notes_on_the_results": {"notes": ["In 10²¹ V/m², Vzz comes out as −18.1 (asymmetry 0.01) at Pd. That isn't given as a value, since it's what is left of large parts that cancel, on which our codes have disagreed.", "By Löwdin's projections, Cl's p orbital along the axis of Vzz holds 1.63 electrons, and the two across it 1.88 each on average. These counts move charge from anions to cations, so they compare only between sites with like neighbours, and to about 0.03 electron. In our tests such counts followed large changes of a gradient, but not always those of about 10%.", "Where the asymmetry is near 1, Vzz's sign and axis say little."]}, "run_times": {"this_property": ["r²SCAN+rVV10 single point with electric field gradients (7 atoms, 144 k-points): 21 s on 4 vCPUs (Intel Xeon).", "r²SCAN+rVV10 single point (7 atoms, 144 k-points): 21 s on 4 vCPUs (Intel Xeon).", "Together these used 2.8 vCPU-minutes."]}}